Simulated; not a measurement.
{"formula": "Hf5Fe4Rh", "space_group": "P4/mmm", "property": "Bader charges", "method": {"name": "r²SCAN, with Bader's analysis of the density", "program": "our DFT code", "known_error": "In our tests on over 100 crystals, our DFT code's and VASP's mean charges of an element differed by 0.01 e in the median, and by about 0.3 e at most, in perchlorates, where our DFT code's match a calculation with all the electrons."}, "notes": ["Sites are numbered by element in the order of the structure's list, and are given only where an element's atoms differ by 0.05 e or more.", "A Bader charge is not an oxidation state: in a salt it's usually smaller, and in an alloy it also counts how the atoms share the space.", "Our own script averages the atoms' charges, and gives any maximum of the density on a bond between two like atoms of a non-metal or metalloid to those atoms.", "Electrons between the atoms, as in an electride, count as an atom's unless the density has a maximum there.", "The values leave out spin–orbit coupling.", "The remaining notes are on the crystal's structure and ground state.", "r²SCAN puts the magnetic metals Cr, Fe and Co too low in energy beside many of their compounds, so one that has been made can seem unstable, most of all where that element is among its competing phases.", "r²SCAN can give a metal moments that are too large, or that the real one lacks, and can choose the wrong order."], "values": {"mean_charges_e": {"Hf": 1.33, "Fe": -1.27, "Rh": -1.56}, "charges_of_unlike_sites_e": {"Hf1": 1.27, "Hf2": 1.27, "Hf3": 1.41}, "mean_basin_volumes_Å3": {"Hf": 13.9, "Fe": 17.1, "Rh": 20.6}}, "structure": {"cell": {"a": 3.18, "c": 15.674}, "sites": [["Hf", "1a", 0, 0, 0], ["Hf", "2g", 0, 0, 0.1969], ["Hf", "2g", 0, 0, 0.3932], ["Fe", "2h", 0.5, 0.5, 0.0995], ["Fe", "2h", 0.5, 0.5, 0.2993], ["Rh", "1d", 0.5, 0.5, 0.5]], "relaxed_in": "r²SCAN", "starting_structure": "a calculated one from the Alexandria database"}, "ground_state": {"method": "r²SCAN", "program": "our DFT code", "energy_above_hull_meV_per_atom": 45, "magnetic_order": "antiferromagnetic"}, "run_times": {"this_property": ["Our DFT code, r²SCAN single point with Bader charges (20 atoms, 288 k-points, spin-polarised): 2.9 min on 16 vCPUs (Intel Xeon)."]}}